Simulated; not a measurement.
{"formula": "Tb3GaO6", "space_group": "Cmc2_1", "property": "elastic stiffness", "method": {"name": "r²SCAN, from the stresses under strains of about 1% with the atoms relaxed, at 0 K", "program": "our DFT code", "known_error": "In our tests of r²SCAN on semiconductors and insulators without moments, the bulk modulus was typically 6% from the measured one (167 crystals), and the shear modulus 4%, mostly too high (57)."}, "notes": ["The constants are the independent ones, in Voigt's notation, with x along a and y in the plane of a and b.", "The first three moduli are a polycrystal's, as Hill's means of Reuss's and Voigt's bounds, and they give the sound speeds and the Debye temperature. The hydrostatic bulk modulus is a single crystal's, in the limit of zero pressure. The minimum conductivity is Cahill's estimate of what vibrations alone would carry in the same solid fully disordered, at high temperature, and isn't the crystal's.", "An elastically stable crystal can still have unstable vibrations.", "With 4f held in the core, any softening from those electrons' order or their response to a strain is left out. In our tests on 19 such crystals of trivalent lanthanides, eight of them elements, the bulk modulus was typically 4% from the measured one.", "The remaining notes are on the crystal's structure and ground state.", "Tb is calculated as trivalent, with its 4f electrons held in the core, so their moment and levels are left out. Its PAW file is pslibrary's, regenerated with an added f projector that was set by agreement with VASP.", "Tb's filled 4f level can really lie above the anions' bands, and narrow the gap greatly.", "The gap in r²SCAN is usually too narrow, unless a real 4f level lies inside it."], "values": {"bulk_modulus_GPa": 154, "shear_modulus_GPa": 67.9, "young_modulus_GPa": 178, "poisson_ratio": 0.31, "elastically_stable": true, "elastic_constants_GPa": {"C11": 267, "C12": 86.1, "C13": 97.6, "C22": 255, "C23": 96.3, "C33": 311, "C44": 61.1, "C55": 53.2, "C66": 52.3}, "density_g_per_cm3": 7.95, "hydrostatic_bulk_modulus_GPa": 153, "bulk_modulus_bounds_GPa": [153, 155], "shear_modulus_bounds_GPa": [65.7, 70.2], "universal_anisotropy_index": 0.35, "bulk_over_shear_modulus": 2.27, "young_moduli_along_x_y_z_GPa": [222, 211, 257], "linear_compressibilities_along_x_y_z_per_TPa": [2.31, 2.5, 1.71], "longitudinal_sound_speed_km_per_s": 5.55, "transverse_sound_speed_km_per_s": 2.92, "mean_sound_speed_km_per_s": 3.27, "debye_temperature_K": 409, "minimum_lattice_thermal_conductivity_W_per_m_K": 1.1}, "structure": {"cell": {"a": 8.885, "b": 11.135, "c": 5.429}, "sites": [["Tb", "4a", 0, 0.1026, 0], ["Tb", "8b", 0.1929, 0.3946, 0.0473], ["Ga", "4a", 0, 0.3071, 0.5786], ["O", "4a", 0, 0.2841, 0.2439], ["O", "4a", 0, 0.4606, 0.7187], ["O", "8b", 0.1573, 0.237, 0.7549], ["O", "8b", 0.1601, 0.0158, 0.2747]], "relaxed_in": "r²SCAN", "starting_structure": "a measured one from the Crystallography Open Database"}, "ground_state": {"method": "r²SCAN", "program": "our DFT code", "energy_above_hull_meV_per_atom": 0, "magnetic_order_without_4f_moments": "none"}, "run_times": {"this_property": ["Our DFT code, r²SCAN relaxation in a fixed cell for the elastic constants, 7 runs (20 atoms, 64 k-points): from 16 s (1 step) to 2.1 min (5 steps) on 4 vCPUs, summing to 8.8 min."]}}